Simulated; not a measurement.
{"formula": "RbTlNpBr6", "space_group": "P-31c", "property": "Mössbauer parameters", "of": {"nucleus": "237Np"}, "method": {"name": "r²SCAN", "program": "dft", "known_error": "In our tests its isomer shifts missed 6 measured ones by 6 mm/s on average, of a range of 92."}, "notes": ["The parameters are for atoms at rest. They are calculated with harder PAW data than usual. Velocities are for the γ ray of 59.54 keV. They are calculated without the U, on the structure and in the magnetic order that r²SCAN+U gave. The coupling is eQVzz, for the ground level's tabulated quadrupole moment Q of +3886 mb (Stone, IAEA, INDC(NDS)-0833, 2021).", "The isomer shift is against NpAl₂, from the density at the nucleus by a straight line that is fitted to the measured shifts of 6 sites. So few sites, of which only one is in a metal, make the known error itself unsure. The one of Np(VI) was missed by 16 mm/s when it was left out of the fit. We haven't compared this nucleus's calculated couplings with measured ones.", "Spin–orbit coupling is left out, which can move the gradients at and beside Tl and Np. In our tests it moved some heavy elements' by next to nothing, and Bi's in Bi₂Se₃ by over half.", "The gradients are those of the magnetic state, whose order, uneven filling of the orbitals or slight distortion can give a site a gradient or an asymmetry that the structure's symmetry forbids.", "The remaining notes are on the crystal's structure and ground state.", "The ground state's moments on neptunium are the spins alone, without the orbital moments that spin–orbit coupling brings. The real moments on neptunium, and their order, may be quite different, or they may vanish.", "r²SCAN+U can choose the wrong magnetic order, or give one to a crystal that really has none."], "caution": "The crystal's structure or ground state is in some doubt; see the notes after the results.", "structure": {"cell": {"a": 8.243, "c": 12.578}, "sites": [["Rb", "2c", "1/3", "2/3", 0.25], ["Tl", "2b", 0, 0, 0], ["Np", "2d", "2/3", "1/3", 0.25], ["Br", "12i", 0.061, 0.3875, 0.6231]], "relaxed_in": "r²SCAN+U (U = 1 eV on Np)", "starting_structure": "a calculated one from the Alexandria database"}, "values": {"sites": {"Np": {"isomer_shift_mm_per_s": -2, "quadrupole_coupling_mm_per_s": null}}}, "ground_state": {"method": "r²SCAN+U", "program": "dft", "energy_above_hull_meV_per_atom": 38, "magnetic_order": "ferromagnetic", "kind_of_order_is_decided_in_this_method": false}, "notes_on_the_results": {"notes": ["At Np the calculation gives a quadrupole coupling eQVzz of +2.42 mm/s, from Vzz = +1.24 along c and η = 0, with Vzz in 10²¹ V/m².", "No quadrupole coupling is given as a value, since the f shell may be partly filled, and this calculation can't be relied on for which of its orbitals are filled.", "No hyperfine field is given, since at Np it usually comes mostly from the 5f electrons' orbital moment, which needs spin–orbit coupling.", "The remaining notes are on the crystal's structure and ground state.", "The magnetic order is undecided, since the lowest states are too close to rank with confidence. The spins lie 7.9 Å or more apart and hardly couple, so they would be paramagnetic at all but the lowest temperatures.", "The gap depends on the order: in r²SCAN+U and on the same k-points, another state, with opposed spins and no net moment, has a gap that is 0.05 eV wider.", "The electrons with a U may settle in several states, and this is the lowest that a search found in this cell."]}, "run_times": {"this_property": ["r²SCAN single point (18 atoms, 18 k-points, spin-polarised): 80 s on 4 vCPUs (Intel Xeon).", "r²SCAN single point (18 atoms, 75 k-points, spin-polarised): 31 s on 16 vCPUs (Intel Xeon).", "r²SCAN single point with electric field gradients (18 atoms, 75 k-points, spin-polarised, 800 eV cutoff): 1.7 min on 16 vCPUs (Intel Xeon).", "Together these used 41 vCPU-minutes."]}}